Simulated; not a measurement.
{"material": "amorphous Bi₄₃Pb₃₇Ba₂₀ oxide", "nominal_atomic_percent": {"Ba": 9.03, "Bi": 19.41, "O": 54.85, "Pb": 16.7}, "how_its_cells_were_made": "The learned potential PET-MAD-S 1.6 cooled 6 melts of about 101 atoms (starting temperature 4100 to 4500 K) at 91 to 98 K/ps, with its pressure corrected to DFT's, to 45% of their starting temperature, and then to 300 K in a few ps. VASP, in r²SCAN+rVV10 without spin, then relaxed each glass's atoms and volume at 0 K. Springs kept the hot anions from pairing. So fast a quench leaves more disorder than a real glass has, and the composition may really crystallise or unmix.", "cell": "Number 5 of 5. One cell's values scatter about the glass's.", "atoms_in_the_cell": {"Ba": 9, "Bi": 20, "O": 56, "Pb": 17}, "structure": {"method": "A learned potential's quench, last relaxed in r²SCAN+rVV10 by our DFT code.", "cubic_cell_side_angstrom": 13.004, "positions_angstrom": {"Ba": [[6.74, 7.44, 5.33], [8.3, 10.89, 6.01], [0.95, 10.28, 12.4], [6.21, 5.58, 9.54], [2.87, 4.3, 3.28], [5.67, 3.38, 6.44], [12.26, 12.01, 6.24], [8.62, 8.7, 8.93], [1.77, 10.01, 8.57]], "Bi": [[1.01, 8.22, 5.05], [6.43, 8.55, 12.36], [0.76, 11.08, 3.01], [1.44, 0.36, 10.13], [4.81, 1.71, 0.36], [12.65, 5.09, 5.9], [0.82, 0.9, 0.61], [6.3, 5.39, 1.08], [2.09, 2.25, 6.59], [8.96, 1.45, 6.79], [3.01, 7.39, 11.92], [11.23, 11.46, 9.68], [10.21, 9.22, 12.31], [12.65, 7.51, 10.5], [6.8, 1.15, 3.33], [4.63, 2.28, 9.69], [9.38, 5.31, 7.16], [5.37, 12.48, 7.73], [10.09, 8.6, 4.0], [4.38, 11.6, 11.7]], "O": [[1.07, 3.7, 5.24], [12.79, 9.65, 1.9], [1.08, 0.81, 5.46], [7.74, 0.68, 12.14], [4.28, 5.71, 1.47], [0.16, 12.88, 11.7], [9.98, 3.27, 6.92], [3.85, 4.11, 8.98], [3.72, 11.35, 7.32], [6.41, 2.86, 8.88], [7.45, 12.22, 3.83], [0.16, 9.64, 6.54], [5.77, 10.04, 5.22], [7.46, 5.22, 6.56], [1.73, 8.39, 10.61], [1.38, 5.88, 11.57], [4.09, 1.31, 7.87], [8.01, 9.22, 3.73], [6.19, 6.22, 12.22], [10.08, 0.3, 5.44], [7.5, 1.91, 5.43], [12.33, 7.99, 12.47], [2.14, 8.08, 0.67], [8.84, 5.69, 9.17], [1.57, 12.05, 1.34], [12.83, 4.42, 7.88], [6.79, 10.57, 8.27], [10.3, 7.77, 10.73], [4.12, 9.54, 11.82], [4.33, 2.34, 2.26], [8.5, 8.17, 12.83], [1.51, 1.91, 2.66], [11.6, 4.97, 10.83], [2.63, 1.27, 12.75], [5.82, 0.09, 1.42], [10.61, 10.55, 4.51], [1.83, 6.77, 3.25], [5.69, 7.42, 7.67], [1.1, 6.53, 6.33], [10.51, 10.62, 7.87], [3.57, 2.38, 5.13], [9.36, 8.35, 6.03], [5.27, 12.5, 9.84], [4.53, 6.21, 4.59], [6.42, 3.4, 0.37], [12.37, 9.81, 10.21], [6.63, 10.97, 11.84], [2.98, 8.57, 6.33], [0.23, 12.33, 8.72], [2.52, 11.6, 10.55], [11.9, 7.59, 5.08], [0.81, 3.26, 10.3], [8.42, 1.46, 2.06], [12.4, 12.64, 3.32], [9.41, 10.49, 10.76], [6.59, 8.21, 10.34]], "Pb": [[7.68, 12.17, 10.24], [9.53, 5.78, 11.31], [3.66, 10.43, 5.32], [3.23, 0.8, 3.5], [1.8, 5.06, 9.25], [10.07, 12.42, 3.3], [5.12, 9.17, 8.87], [0.2, 7.41, 1.58], [0.21, 4.21, 12.23], [8.51, 2.47, 0.11], [11.75, 3.23, 9.36], [11.45, 8.43, 7.2], [6.33, 10.4, 3.09], [3.69, 6.51, 6.64], [12.76, 1.88, 3.97], [3.79, 7.53, 2.74], [7.68, 12.09, 0.6]]}}, "density": {"method": "The volume that VASP's r²SCAN+rVV10 gave after the learned potential's quench.", "known_error": "It was 4% from the measured density (root mean square) in 45 oxide glasses and dense films.", "g_per_cm3": 7.42}, "thermal_conductivity": {"method": "Calculated by the harmonic theory of Allen and Feldman, in r²SCAN+rVV10 without spin, by our plane-wave PAW DFT code. That relaxed the cell's atoms again at its volume, to 0.003 eV/Å, and found its force constants by perturbation theory, at 500 eV and Γ. They were interpolated to 4×4×4 wavevectors, with the long-ranged forces of the Born charges. A mode's diffusivity sums its couplings to the others by the heat flux, and we gave that sum's delta function a Gaussian's standard deviation of 0.57 meV, which is four spacings of the lower half of the modes. The modes have Bose–Einstein statistics, and the structure is frozen at every temperature. Anharmonicity, the long free paths of sound waves, any electrons' heat and a film's interfaces are left out.", "known_error": "It usually reads low, and it failed its check on films. For about 55 bulk oxide glasses at room temperature, it gave a median 0.8 of the measured value, and 0.65 to 1.1 for eight in ten. About a quarter of those were measured as diffusivities, which we multiplied by our own heat capacities. For 19 oxide and nitride films the median was 0.8 too, but that range was 0.5 to 1.6, and it predicted the changes between one laboratory's films no better than assuming none. In–Zn and In–Ga–Zn oxides read 0.45 to 0.75, and no oxide of Hf or Zr could be checked. Other temperatures are nearly unchecked, and the cold values can be much lower still, as Si₃N₄'s was at 100 K.", "at_300_k_w_per_m_k": 0.341, "along_x_y_and_z_at_300_k_w_per_m_k": [0.393, 0.321, 0.308], "by_temperature_w_per_m_k": {"100 K": 0.213, "150 K": 0.266, "200 K": 0.301, "250 K": 0.325, "300 K": 0.341, "400 K": 0.36, "500 K": 0.37, "600 K": 0.375}}, "dielectric_response": {"method": "Perturbation theory in r²SCAN+rVV10 by our DFT code, on a shifted 2×2×2 mesh, with the ions' part from the harmonic modes at Γ. One soft mode can dominate that part in a cell.", "known_error": "These weren't themselves checked against measurements. In 356 oxide cells both constants were a median 2% above those of a method in VASP, whose static constant erred by about 25% against measured oxides. That one was 1.6 to 1.8 times too high for five of nine films with much La or Zr, and only 0.4 to 0.6 of the four highest measured constants, those of Nb₂O₅, SrTa₂O₆, LaLuO₃ and a bismuth borate.", "electronic_dielectric_constant": 4.62, "static_dielectric_constant": 17.3, "mean_born_charges_e": {"Ba": 2.73, "Bi": 3.38, "O": -2.42, "Pb": 2.56}}, "notes_on_the_results": {"remarks": ["One melt gave no relaxation. The relaxation stalled."]}, "run_times": ["r²SCAN+rVV10 relaxation, perturbation theory with a field and Allen–Feldman sums in our DFT code (102 atoms): 2,452 s on 16 vCPUs (AMD EPYC)."]}